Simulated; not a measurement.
{"formula": "La2Co4AlGe3", "space_group": "P-4m2", "property": "relaxed structure and formation energy", "method": {"name": "r²SCAN", "program": "dft", "known_error": "On magnetic metals in our tests, it missed measured formation enthalpies by 0.08 eV per atom and volumes by 2% on average. Its competing phases and elements may have used any of our builds. Put on one zero, their energies agreed within 0.13 meV per atom in nine of ten, but about one magnetic run in fifty ended in another state."}, "notes": ["A learned potential took the relaxation's first steps, and DFT finished it. No distortion of lower symmetry was looked for, except any that an order of spins or orbitals brings, so the crystal may be unstable against one.", "The hull is built from a list of measured and predicted phases of these elements, in the same method. Most of those were relaxed by a learned potential and then loosely by DFT, which in a few left the potential's cell as it was.", "In our tests the cohesive energies of 22 transition metals missed by 0.4 eV per atom on average, and a compound carries its elements' errors in proportion.", "The states at the Fermi level are averaged over about 0.1 eV.", "A label such as Co1 counts that element's sites, in the structure's order.", "The formation energy is relative to double hcp La, ferromagnetic fcc Co (lower in r²SCAN than its usual form), fcc Al and diamond Ge.", "Our list of phases has no other structure of this formula, so none was compared.", "r²SCAN puts the magnetic metals Cr, Fe and Co too low in energy beside many of their compounds, so one that has been made can seem unstable, most of all where that element is among its competing phases. In our tests, the formation energies of CoSb, Co₂P, Zr₂Co, HfCo₂, FeGe, FeSi and Cr₃Si lay about 0.1 to 0.2 eV per atom above measured ones, but those of Pt's alloys with Cr or Fe (CrPt₃, FePt, FePt₃ and Fe₃Pt) lay about as far below.", "r²SCAN can give a metal moments that are too large, or that the real one lacks, and can choose the wrong order."], "caution": "Some of these results are doubtful; see the notes after them.", "values": {"formation_energy_eV_per_atom": -0.435, "energy_above_hull_meV_per_atom": 131, "cohesive_energy_eV_per_atom": 4.63, "band_gap_eV": 0.0, "states_at_fermi_level_per_eV_per_atom": 0.66, "unenhanced_sommerfeld_coefficient_mJ_per_K2_per_mol_of_atoms": 1.56, "density_g_per_cm3": 7.29, "volume_Å3_per_atom": 17.27, "magnetic_order": "antiferromagnetic", "kind_of_order_is_decided_in_this_method": true, "net_moment_μB_per_formula_unit": 0.0, "dimensions_of_bonding": 3, "is_polar": false, "nearest_neighbours_Å": {"Co–Ge": 2.43, "Co–Al": 2.45, "La–Co": 3.16}, "neighbours": {"La": "8 Co (4 at 3.16 and 4 at 3.28 Å), 6 Ge (4 at 3.19 and 2 at 3.25 Å) and 2 Al at 3.25 Å [1 more Ge at 3.82 Å]", "Co1 and Co2": "4 Ge at 2.43 Å, 4 Co at 2.92 Å and 4 La at 3.28 Å", "Co3": "2 Al at 2.45 Å, 3 Ge (2 at 2.45 and 1 at 2.47 Å) and 4 La at 3.16 Å", "Al": "4 Co at 2.45 Å, 4 Ge at 2.92 Å and 4 La at 3.25 Å [distorted cuboctahedron]", "Ge1": "4 Co at 2.45 Å, 4 Al at 2.92 Å and 4 La at 3.25 Å [distorted cuboctahedron]", "Ge2": "5 Co (4 at 2.43 and 1 at 2.47 Å) and 4 La at 3.19 Å [1 more La at 3.82 Å]"}, "shortest_distances_of_other_pairs_Å": {"Ge–Ge": 3.87}, "lowest_mixture_of_other_formulas": [{"formula": "LaCo2Ge2", "space_group": "I4/mmm", "share_of_atoms": 0.6, "formation_energy_eV_per_atom": -0.537, "structure_is_from": "the Materials Project"}, {"formula": "CoAl", "space_group": "Pm-3m", "share_of_atoms": 0.2, "formation_energy_eV_per_atom": -0.537, "structure_is_from": "the Materials Project"}, {"formula": "La4Ge3", "space_group": "I-43d", "share_of_atoms": 0.14, "formation_energy_eV_per_atom": -0.974, "structure_is_by_analogy": true}, {"formula": "Co", "share_of_atoms": 0.06}], "energy_above_that_mixture_meV_per_atom": 131}, "structure": {"cell": {"a": 4.131, "c": 10.119}, "sites": [["La", "2g", 0, 0.5, 0.2514], ["Co", "1a", 0, 0, 0], ["Co", "1b", 0.5, 0.5, 0], ["Co", "2g", 0, 0.5, 0.6304], ["Al", "1c", 0.5, 0.5, 0.5], ["Ge", "1d", 0, 0, 0.5], ["Ge", "2g", 0, 0.5, 0.8742]], "relaxed_in": "r²SCAN", "before_relaxation": {"source": "a guess, made by putting other elements into a known structure and scaling its cell", "space_group": "P-4m2", "cell": {"a": 4.084, "c": 9.919}, "sites": [["La", "2g", 0, 0.5, 0.2526], ["Co", "1a", 0, 0, 0], ["Co", "1b", 0.5, 0.5, 0], ["Co", "2g", 0, 0.5, 0.6343], ["Al", "1c", 0.5, 0.5, 0.5], ["Ge", "1d", 0, 0, 0.5], ["Ge", "2g", 0, 0.5, 0.8744]]}}, "notes_on_the_results": {"notes": ["In its magnetic order, a distortion strains the crystal by up to 0.5% and shifts atoms by up to 0.02 Å, which is averaged out in the structure that is given."]}, "run_times": {"relaxation_and_ground_state": ["The learned potential PET-OMat, first guess at the structure, which DFT may not use (10 atoms): 7 s on 4 vCPUs (AMD EPYC).", "r²SCAN single point (10 atoms, 64 k-points, spin-polarised): 3.1 min on 4 vCPUs (AMD EPYC).", "r²SCAN single point (10 atoms, 256 k-points, spin-polarised, light settings): 2.2 min on 16 vCPUs (AMD EPYC).", "r²SCAN relaxation, 2 runs (spin-polarised): 23 s (10 atoms, 256 k-points, 5 steps) and 88 s (20 atoms, 128 k-points, 6 steps) on 16 vCPUs (AMD EPYC).", "r²SCAN single point, 6 runs (10 atoms, 256 k-points, light settings): from 15 s to 2.2 min (spin-polarised) on 4 vCPUs (AMD EPYC), summing to 4.3 min.", "r²SCAN single point, 8 runs (spin-polarised): from 16 s (20 atoms, 128 k-points, light settings) to 96 s (20 atoms, 280 k-points) on 16 vCPUs (AMD EPYC), summing to 4.0 min.", "r²SCAN single point, with its SCF unconverged (10 atoms, 256 k-points, spin-polarised, light settings): 8.6 min on 4 vCPUs (AMD EPYC).", "r²SCAN single point with band energies (20 atoms, 280 k-points, bands at 216 k-points, spin-polarised): 3.5 min on 16 vCPUs (AMD EPYC).", "Together these used 4.2 vCPU-hours."]}}